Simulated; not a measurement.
{"formula": "RbPbSbBr6", "space_group": "P312", "property": "Bader charges", "method": {"name": "r²SCAN+rVV10, with Bader's analysis of the density", "program": "our DFT code", "known_error": "In our tests on over 100 crystals, our DFT code's and VASP's mean charges of an element differed by 0.01 e in the median, and by about 0.3 e at most, in perchlorates, where our DFT code's match a calculation with all the electrons."}, "notes": ["A Bader charge is not an oxidation state: in a salt it's usually smaller, and in an alloy it also counts how the atoms share the space.", "Our own script averages the atoms' charges, and gives any maximum of the density on a bond between two like atoms of a non-metal or metalloid to those atoms.", "The values leave out spin–orbit coupling.", "The remaining notes are on the crystal's structure and ground state.", "Without spin–orbit coupling, the gap in r²SCAN+rVV10 of a halide of Tl or Pb is typically about 10% too narrow.", "With spin–orbit coupling a gap in r²SCAN+rVV10 is usually too narrow, so it needn't be nearer the real one than the gap without."], "values": {"mean_charges_e": {"Rb": 0.86, "Pb": 1.21, "Sb": 1.45, "Br": -0.59}, "mean_basin_volumes_Å3": {"Rb": 29.7, "Pb": 25.5, "Sb": 20.6, "Br": 43.0}}, "structure": {"cell": {"a": 7.559, "c": 7.058}, "sites": [["Rb", "1a", 0, 0, 0], ["Pb", "1d", "1/3", "2/3", 0.5], ["Sb", "1f", "2/3", "1/3", 0.5], ["Br", "6l", 0.3839, 0.0208, 0.2609]], "relaxed_in": "r²SCAN+rVV10", "starting_structure": "a calculated one from the Alexandria database"}, "ground_state": {"method": "r²SCAN+rVV10", "program": "our DFT code", "energy_above_hull_meV_per_atom": 54, "magnetic_order": "none"}, "notes_on_the_results": {"notes": ["The basins leave out 4% of the cell, where the density is under 0.001 electrons per bohr³."]}, "run_times": {"this_property": ["Our DFT code, r²SCAN+rVV10 single point with Bader charges (9 atoms, 150 k-points): 40 s on 4 vCPUs (Intel Xeon)."]}}